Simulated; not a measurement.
{"formula": "BaGa2", "space_group": "P6/mmm", "property": "electric field gradients and quadrupole couplings", "method": {"name": "r²SCAN", "program": "dft", "known_error": "In our tests on 74 crystals, 83 quadrupole couplings of various elements lay typically 10% from the measured ones, and within 25% four times in five, though small ones can be far off."}, "notes": ["The gradients are for atoms at rest. Vzz is the tensor's principal value of largest size. A coupling is the size of eQVzz/h, for the isotope's tabulated quadrupole moment Q (Stone, IAEA, INDC(NDS)-0833, 2021)."], "caution": "Some of these results are doubtful; see the notes after them.", "structure": {"cell": {"a": 4.411, "c": 5.14}, "sites": [["Ba", "1a", 0, 0, 0], ["Ga", "2d", "1/3", "2/3", 0.5]], "relaxed_in": "r²SCAN", "starting_structure": "a calculated one from the Materials Project"}, "values": {"sites": {"Ba": {"Vzz_1e21_V_per_m2": -5.25, "asymmetry": 0.0, "isotope": "137Ba", "quadrupole_coupling_size_MHz": 30.0, "highest_NQR_line_MHz": 15.0}, "Ga": {"Vzz_1e21_V_per_m2": 3.48, "asymmetry": 0.0, "Vzz_axis": "along c", "isotope": "69Ga", "quadrupole_coupling_size_MHz": 14.4, "highest_NQR_line_MHz": 7.19}}}, "measured": ["The measured quadrupole coupling of its Ga atoms is 18.4 MHz, for ⁶⁹Ga, by nuclear magnetic resonance, on a powder (Haarmann et al., Chemistry – A European Journal, 2009)."], "ground_state": {"method": "r²SCAN", "program": "dft", "energy_above_hull_meV_per_atom": 0, "magnetic_order": "none"}, "notes_on_the_results": {"notes": ["By Löwdin's projections, Ga's p orbital along the axis of Vzz holds 0.76 electrons, and the two across it 0.74 each on average. These counts move charge from anions to cations, so they compare only between sites with like neighbours, and to about 0.03 electron. So small an imbalance says little about the gradient.", "At Ba, a coarser mesh of k-points may change the gradient by up to a quarter, or by 0.04 × 10²¹ V/m² where it is small.", "The remaining notes are on the crystal's structure and ground state.", "Learned potentials relaxed some other structures of this formula and put them higher, and DFT didn't calculate them, so one may still be lower."]}, "run_times": {"this_property": ["r²SCAN single point with electric field gradients (3 atoms, 13,750 k-points): 4 s on 16 vCPUs (AMD EPYC).", "r²SCAN single point with electric field gradients (3 atoms, 5,776 k-points): 14 s on 4 vCPUs (AMD EPYC).", "r²SCAN single point (3 atoms, 2,925 k-points): 10 s on 4 vCPUs (AMD EPYC).", "Together these used 2.7 vCPU-minutes."]}}